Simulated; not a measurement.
{"material": "amorphous SiO₂/largely crystalline HfO₂ with an oxide layer of 75% Sn and 25% Ti", "family": "dipole layers between amorphous silica and largely crystalline hafnia", "design": {"dopant": "Ti", "codopant": "Sn", "share": 75}, "added_cations_1e14_per_cm2": {"Sn": 5.44, "Ti": 1.81}, "method": "Learned potentials made this structure. NEP89 quenched the two films, and PET-MAD relaxed them, and then, with every mass set to 25 u, melted the middle of the stack at 5000 K, held it at 3200 K for 4.5 ps, cooled it to 1400 K in 9 ps and then to 100 K, and relaxed it. r²SCAN at 500 eV (PAW, Γ point, dipole correction) then relaxed it for up to 12 steps, towards 0.12 eV/Å. Atoms tagged 0 stayed where the potentials put them, and those tagged 2 moved as one body. The undoped stacks' and crystalline oxides' values were calculated beforehand in the DFT code, with the same PAW files. A threshold shift is the vacuum step of a blank, which is the same stack with a layer of HfO₂, less this stack's.", "check_against_measurements": "This method missed its check: for six elements, differences between mean shifts were 0.32 V off, where 0.25 was allowed and predicting no change gives 0.44. That supports a large change's direction, and not its size. The other quantities are unchecked. No measured shift was compared for Sn. Measured with Ti alone, in other stacks: about +0.25 V for 1 nm of its oxide (Maeng et al., Applied Physics Letters 96, 082905, 2010).", "limits": "There is no silicon channel, gate metal or fixed charge, and the layer was put at the interface by hand. The potentials have no explicit long-range electrostatics. PET-MAD's energies favour large dipoles more than r²SCAN's do, so it probably exaggerates differences between layers. The slab's free faces can set its gap. The melt's height is fixed by an assumed volume for each oxide, which the added thickness mostly repeats.", "note": "This is one small glass. Its step scatters from glass to glass by 0.6 to 1.2 V, depending on the layer, so only the mean of many is a prediction. A state's shares are as the DFT code divides it among the atoms, and another division would give other shares.", "zero_of_the_shifts": "The blank only adds HfO₂ to HfO₂, which should shift nothing, yet its vacuum step lies 0.26 ± 0.05 V from that of the stack with no layer, for an unknown cause. So the zero of these shifts is unsure by about that much, and those from the blank were mostly more negative than the measured ones. This layer's mean shift is negative from the blank and positive from the stack with no layer, so the calculation doesn't show which way it moves a threshold.", "threshold_shift_of_all_cells_V": {"mean": -0.177, "standard_error": 0.064, "cells": 120, "mean_from_the_stack_with_no_layer": 0.059}, "r2SCAN": {"vacuum_step_hafnia_less_silica_eV": -1.56, "slab_gap_eV": 3.262, "highest_filled_state_shares": {"O": 0.95, "Si": 0.0, "Hf": 0.05, "Sn": 0.0, "Ti": 0.0}, "lowest_empty_state_shares": {"O": 0.49, "Si": 0.0, "Hf": 0.11, "Sn": 0.23, "Ti": 0.16}, "threshold_shift_V": -0.1, "largest_force_left_eV_per_angstrom": 0.206, "dopants": {"Sn": {"effective_coordination_number": 5.12, "oxygen_bond_angstrom": 2.023, "share_of_its_oxygens_on_Si": 0.12, "share_of_its_oxygens_on_Hf": 0.72}, "Ti": {"effective_coordination_number": 4.34, "oxygen_bond_angstrom": 1.847, "share_of_its_oxygens_on_Si": 0.22, "share_of_its_oxygens_on_Hf": 0.44}}, "Si_O_Si_bridges": 45, "oxygens_on_one_Si": 6, "O_O_bonds": 0}, "structure_from_the_learned_potentials": {"cell_angstrom": [10.5, 10.5, 29.0], "elements": "O O O O O O Si O O O O Si O Si O O O O O O Si Si O O O Si O O Si Si O O Si O O O Si Si O O O Si O Si O Si O O O O O Si Si Si O O Si Si O Si O Si O Si O O O Si O O O Si O Hf Hf O O Hf O Hf Hf O O Hf O O Hf O O O O O Hf Hf Hf O O O O O O Hf O Hf O O O Hf O Hf O Hf Hf Hf O O Hf O O O O O O Hf O O O O O O O O Hf O O O Hf Hf O O Hf Hf O O O Sn Ti Sn Sn O Ti O O O O O O O Sn Sn O O O O O Sn O O", "tags": "011100101001001010101011100101000010110010110100011001110010010011011101122211221122222221111111222122221222111221111121211112221121122121222111111111111111111111111111", "positions_angstrom": [[5.513, 0.102, 5.494], [9.733, 0.826, 9.937], [10.199, 5.854, 11.985], [6.309, 6.883, 10.012], [1.048, 9.253, 6.258], [4.401, 6.578, 8.383], [4.352, 3.506, 9.623], [0.268, 1.223, 5.453], [5.951, 1.288, 12.489], [9.171, 1.807, 7.439], [7.974, 6.078, 5.325], [3.298, 2.307, 11.96], [6.774, 4.021, 6.304], [9.333, 6.546, 8.067], [9.352, 2.343, 12.26], [2.059, 8.61, 8.572], [8.189, 7.497, 11.991], [5.366, 3.629, 8.385], [9.301, 6.62, 9.671], [2.837, 3.448, 8.945], [5.123, 7.671, 9.284], [8.251, 4.642, 6.104], [4.912, 4.691, 10.651], [7.67, 5.082, 11.157], [4.069, 3.217, 13.177], [6.03, 10.327, 8.508], [4.247, 4.987, 6.34], [6.336, 0.224, 10.031], [10.263, 1.562, 8.592], [2.43, 8.561, 10.131], [8.074, 7.434, 7.512], [4.642, 2.486, 6.086], [9.298, 1.867, 5.819], [9.106, 3.44, 5.382], [0.296, 0.216, 12.364], [2.879, 0.58, 5.993], [6.604, 0.087, 11.651], [1.229, 6.04, 11.446], [4.71, 0.629, 7.968], [7.489, 8.835, 5.398], [2.892, 0.956, 12.742], [4.408, 0.924, 6.378], [1.479, 7.544, 10.933], [1.842, 10.242, 12.359], [7.22, 0.104, 7.455], [6.139, 5.659, 11.068], [5.75, 8.758, 8.271], [9.016, 5.047, 7.493], [2.831, 7.26, 6.437], [1.914, 2.951, 11.372], [2.194, 10.0, 10.789], [1.318, 0.357, 6.374], [1.547, 7.996, 7.164], [1.542, 3.6, 9.902], [2.328, 5.578, 12.506], [1.32, 5.169, 10.09], [7.268, 7.373, 6.079], [4.265, 6.544, 6.761], [6.065, 9.11, 12.078], [5.257, 3.793, 6.772], [1.049, 0.831, 7.911], [6.76, 7.803, 12.713], [5.643, 7.14, 6.118], [7.098, 10.354, 5.843], [4.279, 2.249, 10.663], [4.011, 8.226, 10.303], [0.276, 7.023, 7.447], [9.55, 0.876, 11.565], [8.227, 5.99, 15.544], [0.267, 2.994, 9.167], [8.124, 0.929, 5.181], [8.843, 6.253, 11.186], [2.352, 4.092, 15.298], [0.33, 1.786, 23.388], [0.331, 7.041, 23.386], [5.583, 2.94, 23.81], [8.946, 1.588, 19.269], [7.519, 5.622, 19.223], [9.084, 8.191, 23.811], [9.082, 9.626, 22.282], [0.194, 0.819, 19.72], [9.098, 4.695, 20.111], [2.076, 8.189, 23.812], [7.33, 7.043, 23.391], [7.33, 0.537, 21.802], [3.83, 0.537, 21.8], [2.081, 4.375, 22.29], [5.581, 8.19, 23.819], [9.081, 5.749, 23.76], [0.744, 7.385, 19.228], [3.583, 1.412, 15.711], [5.125, 5.546, 15.072], [4.231, 6.815, 16.661], [9.396, 8.291, 18.744], [7.094, 0.623, 19.731], [0.821, 4.572, 17.595], [7.334, 3.263, 21.995], [3.831, 5.788, 21.804], [0.334, 5.78, 21.807], [6.019, 0.311, 15.077], [0.332, 3.254, 21.997], [3.83, 7.039, 23.391], [5.578, 0.499, 23.756], [2.08, 9.624, 22.281], [8.676, 9.069, 16.978], [0.331, 8.504, 21.988], [2.084, 5.747, 23.761], [5.582, 4.38, 22.285], [3.71, 2.496, 18.304], [3.664, 0.986, 19.79], [6.301, 6.365, 17.229], [5.58, 9.628, 22.287], [9.084, 4.378, 22.288], [7.265, 7.84, 16.154], [7.662, 7.556, 19.352], [9.324, 6.237, 17.974], [2.416, 2.78, 16.732], [5.561, 9.935, 20.182], [2.079, 2.936, 23.818], [9.85, 3.855, 14.936], [3.831, 3.262, 22.0], [9.037, 1.179, 15.005], [0.784, 1.71, 16.996], [3.838, 5.599, 19.614], [6.236, 1.032, 17.856], [9.08, 0.496, 23.755], [3.832, 8.511, 22.002], [0.33, 0.53, 21.803], [7.345, 4.095, 17.768], [5.679, 4.755, 19.877], [7.33, 5.789, 21.807], [9.049, 9.714, 20.158], [5.635, 3.04, 18.247], [9.081, 2.938, 23.815], [5.579, 5.748, 23.759], [3.746, 7.39, 18.873], [7.331, 1.793, 23.384], [0.344, 5.393, 19.389], [7.33, 8.511, 22.0], [2.079, 0.494, 23.753], [3.83, 1.789, 23.386], [10.11, 0.244, 16.386], [2.16, 9.841, 20.211], [3.522, 10.295, 18.11], [5.372, 8.592, 16.593], [5.433, 2.009, 14.304], [8.909, 2.661, 14.019], [4.864, 0.075, 16.635], [10.126, 5.385, 16.154], [1.853, 1.853, 19.882], [1.668, 8.112, 14.93], [0.802, 9.672, 15.432], [0.39, 6.876, 15.13], [3.201, 6.921, 14.844], [5.656, 2.067, 20.046], [2.117, 4.736, 20.108], [0.372, 9.84, 18.249], [7.136, 3.322, 14.237], [2.226, 8.736, 18.576], [6.754, 4.648, 15.831], [5.817, 6.446, 12.475], [8.211, 0.033, 11.866], [6.979, 8.047, 14.28], [5.47, 3.093, 16.156], [2.067, 8.957, 13.3], [3.439, 5.086, 14.014], [2.48, 8.056, 16.743], [3.982, 5.037, 17.704]]}, "structure_after_r2SCAN": {"cell_angstrom": [10.5, 10.5, 29.0], "elements": "O O O O O O Si O O O O Si O Si O O O O O O Si Si O O O Si O O Si Si O O Si O O O Si Si O O O Si O Si O Si O O O O O Si Si Si O O Si Si O Si O Si O Si O O O Si O O O Si O Hf Hf O O Hf O Hf Hf O O Hf O O Hf O O O O O Hf Hf Hf O O O O O O Hf O Hf O O O Hf O Hf O Hf Hf Hf O O Hf O O O O O O Hf O O O O O O O O Hf O O O Hf Hf O O Hf Hf O O O Sn Ti Sn Sn O Ti O O O O O O O Sn Sn O O O O O Sn O O", "tags": "011100101001001010101011100101000010110010110100011001110010010011011101122211221122222221111111222122221222111221111121211112221121122121222111111111111111111111111111", "positions_angstrom": [[5.513, 0.102, 5.494], [9.752, 0.826, 9.935], [10.18, 5.863, 11.98], [6.296, 6.88, 10.012], [1.048, 9.253, 6.258], [4.401, 6.578, 8.383], [4.353, 3.508, 9.624], [0.268, 1.223, 5.453], [6.119, 1.35, 12.444], [9.171, 1.807, 7.439], [7.974, 6.078, 5.325], [3.201, 2.299, 11.908], [6.774, 4.021, 6.304], [9.333, 6.546, 8.067], [9.224, 2.366, 12.19], [2.059, 8.61, 8.572], [8.181, 7.522, 12.002], [5.366, 3.629, 8.385], [9.281, 6.626, 9.674], [2.837, 3.448, 8.945], [5.115, 7.675, 9.283], [8.251, 4.642, 6.104], [4.918, 4.679, 10.659], [7.657, 5.094, 11.188], [3.918, 3.208, 13.139], [6.03, 10.327, 8.508], [4.247, 4.987, 6.34], [6.366, 0.276, 10.003], [10.263, 1.562, 8.592], [2.418, 8.557, 10.132], [8.074, 7.434, 7.512], [4.642, 2.486, 6.086], [9.298, 1.867, 5.819], [9.106, 3.44, 5.382], [0.29, 0.321, 12.386], [2.879, 0.58, 5.993], [6.654, 0.092, 11.599], [1.192, 6.03, 11.392], [4.71, 0.629, 7.968], [7.489, 8.835, 5.398], [2.892, 0.94, 12.715], [4.408, 0.924, 6.378], [1.463, 7.54, 10.929], [1.798, 10.252, 12.385], [7.22, 0.104, 7.455], [6.123, 5.668, 11.083], [5.75, 8.758, 8.271], [9.016, 5.047, 7.493], [2.831, 7.26, 6.437], [1.823, 2.919, 11.312], [2.146, 9.974, 10.822], [1.318, 0.357, 6.374], [1.547, 7.996, 7.164], [1.511, 3.612, 9.847], [2.326, 5.518, 12.386], [1.264, 5.177, 10.026], [7.268, 7.373, 6.079], [4.265, 6.544, 6.761], [6.045, 9.142, 11.993], [5.257, 3.793, 6.772], [1.049, 0.831, 7.911], [6.731, 7.848, 12.676], [5.643, 7.14, 6.118], [7.098, 10.354, 5.843], [4.247, 2.246, 10.665], [4.0, 8.236, 10.299], [0.276, 7.023, 7.447], [9.533, 0.896, 11.551], [7.76, 5.995, 15.469], [0.24, 3.015, 9.113], [8.124, 0.929, 5.181], [8.82, 6.271, 11.189], [1.881, 3.869, 15.17], [-0.208, 1.813, 23.268], [-0.207, 7.068, 23.266], [5.045, 2.966, 23.69], [8.384, 1.605, 19.203], [6.97, 5.637, 19.13], [8.546, 8.217, 23.691], [8.543, 9.652, 22.163], [-0.342, 0.829, 19.553], [8.562, 4.711, 19.998], [1.537, 8.215, 23.693], [6.792, 7.069, 23.272], [6.792, 0.563, 21.682], [3.292, 0.563, 21.68], [1.543, 4.402, 22.17], [5.043, 8.217, 23.699], [8.543, 5.775, 23.64], [0.262, 7.372, 19.113], [2.772, 1.209, 15.828], [4.724, 5.651, 14.986], [3.761, 6.842, 16.612], [8.897, 8.294, 18.683], [6.534, 0.671, 19.598], [0.331, 4.578, 17.493], [6.796, 3.29, 21.875], [3.292, 5.814, 21.685], [-0.204, 5.806, 21.687], [5.377, 0.287, 14.91], [-0.206, 3.28, 21.878], [3.292, 7.065, 23.271], [5.04, 0.525, 23.637], [1.541, 9.65, 22.161], [8.124, 9.131, 16.95], [-0.208, 8.53, 21.868], [1.545, 5.773, 23.641], [5.044, 4.406, 22.166], [3.142, 2.519, 18.188], [3.129, 1.023, 19.69], [5.839, 6.385, 17.181], [5.042, 9.654, 22.167], [8.546, 4.404, 22.169], [6.807, 7.861, 16.101], [7.163, 7.564, 19.273], [8.818, 6.246, 17.883], [1.759, 2.655, 16.692], [5.054, 9.95, 20.083], [1.54, 2.962, 23.698], [9.533, 3.9, 14.843], [3.293, 3.288, 21.88], [8.552, 1.268, 14.875], [0.075, 1.656, 17.082], [3.306, 5.581, 19.512], [5.655, 1.045, 17.698], [8.541, 0.523, 23.635], [3.293, 8.537, 21.882], [-0.208, 0.556, 21.683], [6.813, 4.083, 17.669], [5.148, 4.765, 19.805], [6.791, 5.816, 21.687], [8.57, 9.725, 20.043], [5.05, 3.072, 18.088], [8.543, 2.965, 23.695], [5.041, 5.775, 23.639], [3.172, 7.351, 18.718], [6.793, 1.819, 23.264], [-0.187, 5.39, 19.294], [6.792, 8.537, 21.88], [1.541, 0.52, 23.634], [3.292, 1.815, 23.266], [9.504, 0.203, 16.27], [1.592, 9.868, 20.102], [3.096, 10.246, 18.121], [4.9, 8.599, 16.411], [5.336, 2.042, 14.14], [8.602, 2.742, 13.882], [4.259, 0.063, 16.501], [9.646, 5.43, 16.079], [1.308, 1.874, 19.766], [1.222, 8.169, 14.913], [0.183, 9.671, 15.258], [-0.123, 6.988, 15.171], [2.545, 6.674, 14.969], [5.106, 2.104, 19.892], [1.586, 4.738, 19.991], [-0.13, 9.79, 18.106], [6.843, 3.459, 14.155], [1.706, 8.766, 18.477], [6.29, 4.676, 15.762], [5.812, 6.486, 12.468], [8.251, -0.039, 11.826], [6.878, 8.199, 14.232], [4.999, 3.073, 15.944], [1.952, 9.0, 13.386], [3.052, 4.943, 14.071], [2.114, 8.303, 16.596], [3.605, 5.007, 17.615]]}, "run_times": ["melt and quench of 2 cells with the learned potential PET-MAD, 64 runs (168 atoms): 2,033 to 5,583 s each on 4 vCPUs (AMD EPYC, Intel Xeon).", "r²SCAN relaxation, 127 runs (168 atoms): 109 to 1,089 s each on 16 vCPUs (AMD EPYC, Intel Xeon).", "HSE06 single point, 3 runs (168 atoms): 490 to 1,494 s each on 16 vCPUs (AMD EPYC, Intel Xeon)."]}